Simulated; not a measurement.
{"material": "amorphous SiO₂/largely crystalline HfO₂ with an oxide layer of 50% Ge and 50% La, at 3.6×10¹⁴ cations/cm²", "family": "thinner and thicker dipole layers between amorphous silica and largely crystalline hafnia", "design": {"dopant": "La", "codopant": "Ge", "share": 50, "cations": 4}, "added_cations_1e14_per_cm2": {"Ge": 1.81, "La": 1.81}, "method": "Learned potentials made this structure. NEP89 quenched the two films, and PET-MAD relaxed them, and then, with every mass set to 25 u, melted the middle of the stack at 5000 K, held it at 3200 K for 4.5 ps, cooled it to 1400 K in 9 ps and then to 100 K, and relaxed it. r²SCAN at 500 eV (PAW, Γ point, dipole correction) then relaxed it for up to 12 steps, towards 0.12 eV/Å. Atoms tagged 0 stayed where the potentials put them, and those tagged 2 moved as one body. The undoped stacks' and crystalline oxides' values were calculated beforehand in the DFT code, with the same PAW files. A threshold shift is the vacuum step of a blank, which is the same stack with a layer of HfO₂, less this stack's. The blank's layer has as many cations as this one. What HSE06 adds to the blank is taken from a blank with eight. No cell was tested for whether bonds still join the silica to the hafnia.", "check_against_measurements": "At this dose the method failed its check. With La, Al and Y, mean shifts from the blank were 0.165 V off, where predicting no shift gives 0.166, though the three came out in the measured order. From the stack with no layer, which wasn't the check's zero, they were 0.05 V off. The measured values were interpolated or scaled from other doses, and the other elements and quantities are unchecked at this one. No measured shift was compared for Ge. Measured with La alone, in other stacks: −55 mV for each 10¹⁴/cm² (Suarez-Segovia et al., IEEE Electron Device Letters), and −0.35 V from a cap of unknown dose (Sato et al., VLSI Symposium 2008).", "limits": "There is no silicon channel, gate metal or fixed charge, and the layer was put at the interface by hand. The potentials have no explicit long-range electrostatics. PET-MAD's energies favour large dipoles more than r²SCAN's do, so it probably exaggerates differences between layers. The slab's free faces can set its gap. The melt's height is fixed by an assumed volume for each oxide, which the added thickness mostly repeats.", "note": "This is one small glass. Its step scatters from glass to glass by 0.6 to 1.2 V, depending on the layer, so only the mean of many is a prediction. A state's shares are as the DFT code divides it among the atoms, and another division would give other shares.", "zero_of_the_shifts": "The blank only adds HfO₂ to HfO₂, which should shift nothing, yet its vacuum step lies 0.21 ± 0.05 V from that of the stack with no layer, for an unknown cause. So the zero of these shifts is unsure by about that much, and those from the blank were mostly more negative than the measured ones.", "threshold_shift_of_all_cells_V": {"mean": -0.225, "standard_error": 0.069, "cells": 127, "mean_from_the_stack_with_no_layer": -0.007}, "r2SCAN": {"vacuum_step_hafnia_less_silica_eV": -0.288, "slab_gap_eV": 3.855, "highest_filled_state_shares": {"O": 0.96, "Si": 0.0, "Hf": 0.04, "La": 0.0, "Ge": 0.0}, "lowest_empty_state_shares": {"O": 0.58, "Si": 0.05, "Hf": 0.17, "La": 0.05, "Ge": 0.15}, "threshold_shift_V": -1.372, "largest_force_left_eV_per_angstrom": 0.116, "dopants": {"Ge": {"effective_coordination_number": 3.91, "oxygen_bond_angstrom": 1.742, "share_of_its_oxygens_on_Si": 0.43, "share_of_its_oxygens_on_Hf": 0.43}, "La": {"effective_coordination_number": 4.29, "oxygen_bond_angstrom": 2.36, "share_of_its_oxygens_on_Si": 0.3, "share_of_its_oxygens_on_Hf": 0.8}}, "Si_O_Si_bridges": 42, "oxygens_on_one_Si": 12, "O_O_bonds": 0}, "structure_from_the_learned_potentials": {"cell_angstrom": [10.5, 10.5, 28.0], "elements": "O Si O O O O Si O O O Si O O O Si O O Si O Si O Si O O O Si O Si Si O Si Si O O O O Si O O O O O Si O O O O O Si Si Si Si O O O O O O O O Si O O Si Si Si O O Si O Si O O Hf O Hf Hf Hf Hf O Hf O Hf Hf O O Hf O Hf O Hf O Hf O O Hf O O O Hf O Hf O O O O O O O O O O Hf O O O O O O O O O O O Hf Hf Hf O Hf O O Hf O O O O Hf O Hf O Hf O O O La Ge O O La Ge O O O O O", "tags": "01010000100110100100010101110100001000111101111011010101101111101001001111221122122112121211222211111221222112212122211112221221111212111222212111111111111", "positions_angstrom": [[2.121, 7.28, 5.254], [6.21, 9.543, 9.726], [10.264, 1.556, 7.989], [1.424, 4.168, 14.82], [2.691, 8.242, 7.744], [8.355, 8.876, 6.809], [4.831, 10.38, 6.138], [0.05, 10.174, 6.028], [6.007, 1.369, 12.109], [6.27, 8.581, 8.377], [0.687, 0.964, 6.765], [2.023, 9.387, 10.979], [1.413, 2.585, 9.989], [10.127, 7.461, 5.625], [1.128, 8.551, 12.048], [0.096, 8.623, 8.041], [5.405, 4.219, 6.404], [5.129, 4.958, 10.136], [1.073, 3.748, 7.594], [0.381, 2.865, 8.748], [3.674, 9.359, 5.559], [9.036, 3.577, 10.92], [3.021, 3.514, 5.731], [7.566, 9.066, 10.51], [0.8, 4.905, 5.27], [2.436, 3.045, 14.196], [0.998, 6.692, 14.936], [4.163, 0.569, 17.686], [0.868, 6.426, 5.838], [5.42, 3.328, 10.296], [1.425, 3.586, 6.019], [3.498, 0.993, 8.36], [4.831, 1.484, 5.664], [4.603, 10.494, 7.73], [6.322, 0.713, 9.612], [6.742, 6.724, 6.647], [9.913, 8.779, 6.579], [4.023, 2.496, 7.962], [3.412, 0.811, 9.953], [1.189, 4.913, 11.223], [8.416, 10.062, 12.743], [8.597, 4.972, 11.579], [6.857, 8.356, 6.891], [3.633, 5.468, 10.573], [2.061, 7.141, 12.277], [9.687, 3.728, 9.447], [6.143, 5.726, 11.135], [1.055, 6.288, 7.457], [2.212, 6.115, 10.96], [7.351, 5.809, 12.211], [1.317, 7.613, 8.346], [8.458, 8.714, 11.82], [0.813, 2.128, 5.616], [10.07, 8.408, 11.586], [2.126, 0.716, 7.508], [3.467, 0.107, 12.632], [2.323, 2.962, 12.547], [6.137, 9.443, 5.895], [7.858, 2.519, 10.769], [1.545, 7.071, 9.838], [3.492, 10.141, 11.089], [10.202, 2.965, 11.945], [3.978, 2.914, 14.657], [5.452, 5.758, 7.017], [6.336, 1.992, 10.646], [3.242, 7.932, 6.226], [4.287, 6.706, 6.41], [4.827, 9.274, 10.608], [4.372, 2.923, 6.419], [5.309, 5.519, 8.624], [1.244, 3.317, 11.436], [10.056, 1.948, 16.745], [4.557, 9.907, 18.747], [9.501, 3.234, 18.458], [2.57, 3.377, 20.725], [4.32, 4.791, 21.211], [5.268, 4.465, 14.591], [2.58, 10.366, 14.441], [4.32, 10.038, 21.224], [6.075, 5.903, 20.93], [6.192, 8.545, 18.652], [9.569, 3.373, 20.729], [0.82, 4.789, 21.211], [4.268, 5.555, 17.466], [7.885, 2.108, 18.386], [2.57, 0.651, 20.928], [9.441, 8.567, 18.656], [4.319, 8.664, 22.696], [10.422, 8.306, 15.568], [7.816, 3.416, 22.683], [3.016, 6.722, 14.591], [9.612, 9.649, 16.955], [9.571, 2.122, 22.312], [2.569, 8.625, 20.741], [4.317, 3.419, 22.681], [0.821, 10.037, 21.224], [5.08, 6.922, 18.521], [7.885, 4.58, 19.021], [1.502, 9.768, 16.039], [1.009, 5.404, 16.709], [6.088, 9.959, 14.034], [7.822, 4.789, 21.214], [0.82, 6.223, 22.741], [5.913, 4.301, 16.759], [4.321, 0.98, 22.741], [6.067, 3.379, 20.727], [6.068, 8.626, 20.741], [10.409, 7.146, 17.308], [5.046, 1.849, 17.969], [0.821, 0.979, 22.742], [0.823, 3.418, 22.681], [8.718, 7.604, 15.073], [2.571, 7.37, 22.32], [4.292, 4.279, 19.093], [7.826, 6.223, 22.744], [9.57, 0.646, 20.933], [6.072, 0.651, 20.93], [0.846, 4.599, 18.817], [6.929, 5.082, 13.616], [6.241, 8.592, 16.578], [0.601, 9.767, 19.105], [9.572, 5.901, 20.926], [9.568, 8.622, 20.739], [4.32, 6.224, 22.74], [6.328, 3.249, 18.593], [7.819, 10.036, 21.226], [6.071, 2.127, 22.311], [0.644, 2.045, 18.964], [2.378, 3.075, 18.714], [7.825, 9.752, 19.145], [1.123, 9.177, 13.565], [2.571, 2.128, 22.31], [2.659, 4.14, 17.078], [2.569, 5.903, 20.925], [9.604, 4.499, 16.607], [2.648, 1.159, 17.794], [0.659, 0.456, 17.524], [7.821, 0.978, 22.746], [9.572, 7.369, 22.32], [0.821, 8.664, 22.696], [6.072, 7.372, 22.322], [4.916, 6.186, 15.548], [7.816, 8.663, 22.697], [3.824, 5.287, 13.509], [7.789, 6.2, 16.512], [5.288, 9.286, 15.372], [3.861, 8.559, 14.567], [2.722, 6.615, 16.665], [9.767, 2.836, 14.773], [7.113, 0.646, 13.296], [7.768, 1.917, 14.228], [7.807, 7.344, 12.413], [7.844, 7.326, 18.419], [1.663, 1.637, 14.606], [4.224, 0.068, 16.077]]}, "structure_after_r2SCAN": {"cell_angstrom": [10.5, 10.5, 28.0], "elements": "O Si O O O O Si O O O Si O O O Si O O Si O Si O Si O O O Si O Si Si O Si Si O O O O Si O O O O O Si O O O O O Si Si Si Si O O O O O O O O Si O O Si Si Si O O Si O Si O O Hf O Hf Hf Hf Hf O Hf O Hf Hf O O Hf O Hf O Hf O Hf O O Hf O O O Hf O Hf O O O O O O O O O O Hf O O O O O O O O O O O Hf Hf Hf O Hf O O Hf O O O O Hf O Hf O Hf O O O La Ge O O La Ge O O O O O", "tags": "01010000100110100100010101110100001000111101111011010101101111101001001111221122122112121211222211111221222112212122211112221221111212111222212111111111111", "positions_angstrom": [[2.121, 7.28, 5.254], [6.239, 9.567, 9.698], [10.264, 1.556, 7.989], [1.421, 3.981, 14.706], [2.691, 8.242, 7.744], [8.355, 8.876, 6.809], [4.831, 10.38, 6.138], [0.05, 10.174, 6.028], [5.989, 1.322, 12.019], [6.27, 8.581, 8.377], [0.687, 0.964, 6.765], [2.061, 9.346, 10.889], [1.408, 2.556, 9.964], [10.127, 7.461, 5.625], [1.162, 8.509, 11.956], [0.096, 8.623, 8.041], [5.405, 4.219, 6.404], [5.122, 4.939, 10.122], [1.073, 3.748, 7.594], [0.381, 2.865, 8.748], [3.674, 9.359, 5.559], [9.025, 3.582, 10.878], [3.021, 3.514, 5.731], [7.616, 9.128, 10.449], [0.8, 4.905, 5.27], [2.457, 2.87, 14.119], [1.083, 6.514, 14.743], [4.235, 0.41, 17.508], [0.868, 6.426, 5.838], [5.423, 3.318, 10.255], [1.425, 3.586, 6.019], [3.498, 0.993, 8.36], [4.831, 1.484, 5.664], [4.603, 10.494, 7.73], [6.34, 0.728, 9.529], [6.742, 6.724, 6.647], [9.913, 8.779, 6.579], [4.023, 2.496, 7.962], [3.429, 0.813, 9.946], [1.2, 4.867, 11.244], [8.487, 10.096, 12.664], [8.595, 5.001, 11.47], [6.857, 8.356, 6.891], [3.609, 5.406, 10.505], [2.114, 7.112, 12.206], [9.686, 3.738, 9.412], [6.11, 5.721, 11.126], [1.055, 6.288, 7.457], [2.211, 6.061, 10.925], [7.364, 5.822, 12.15], [1.317, 7.613, 8.346], [8.502, 8.73, 11.752], [0.813, 2.128, 5.616], [10.102, 8.39, 11.492], [2.126, 0.716, 7.508], [3.509, 0.029, 12.585], [2.312, 2.802, 12.473], [6.137, 9.443, 5.895], [7.856, 2.515, 10.741], [1.522, 7.019, 9.816], [3.522, 10.107, 11.044], [10.177, 2.943, 11.898], [4.008, 2.742, 14.529], [5.452, 5.758, 7.017], [6.337, 1.985, 10.584], [3.242, 7.932, 6.226], [4.287, 6.706, 6.41], [4.862, 9.269, 10.556], [4.372, 2.923, 6.419], [5.309, 5.519, 8.624], [1.235, 3.267, 11.417], [10.046, 1.707, 16.579], [4.658, 9.738, 18.529], [9.567, 3.017, 18.265], [2.66, 3.175, 20.506], [4.41, 4.589, 20.991], [5.315, 4.289, 14.445], [2.653, 10.23, 14.39], [4.41, 9.836, 21.005], [6.164, 5.701, 20.711], [6.281, 8.364, 18.444], [9.659, 3.171, 20.51], [0.91, 4.586, 20.991], [4.318, 5.421, 17.288], [7.909, 1.932, 18.16], [2.66, 0.449, 20.709], [9.513, 8.356, 18.448], [4.409, 8.462, 22.477], [10.513, 8.112, 15.377], [7.906, 3.213, 22.464], [3.084, 6.578, 14.443], [9.689, 9.443, 16.749], [9.661, 1.92, 22.093], [2.659, 8.423, 20.521], [4.406, 3.217, 22.462], [0.911, 9.834, 21.005], [5.124, 6.777, 18.342], [7.972, 4.395, 18.803], [1.624, 9.519, 15.931], [1.075, 5.199, 16.545], [6.159, 9.772, 13.804], [7.912, 4.587, 20.995], [0.909, 6.021, 22.522], [5.978, 4.14, 16.551], [4.41, 0.778, 22.522], [6.157, 3.176, 20.507], [6.157, 8.424, 20.522], [10.433, 6.926, 17.103], [4.971, 1.759, 17.899], [0.91, 0.776, 22.523], [0.913, 3.215, 22.462], [8.826, 7.416, 14.835], [2.66, 7.168, 22.101], [4.373, 4.144, 18.896], [7.915, 6.02, 22.525], [9.66, 0.444, 20.714], [6.162, 0.449, 20.711], [0.939, 4.394, 18.6], [6.98, 5.064, 13.543], [6.339, 8.398, 16.356], [0.678, 9.553, 18.897], [9.661, 5.699, 20.707], [9.658, 8.42, 20.52], [4.41, 6.022, 22.521], [6.394, 3.109, 18.392], [7.908, 9.834, 21.007], [6.16, 1.924, 22.092], [0.747, 1.857, 18.743], [2.517, 2.857, 18.492], [7.917, 9.56, 18.922], [1.146, 9.115, 13.469], [2.661, 1.925, 22.091], [2.756, 3.953, 16.873], [2.659, 5.701, 20.706], [9.657, 4.28, 16.416], [2.7, 0.933, 17.556], [0.724, 0.251, 17.348], [7.91, 0.775, 22.527], [9.662, 7.167, 22.101], [0.91, 8.462, 22.477], [6.162, 7.17, 22.102], [4.941, 6.024, 15.376], [7.905, 8.461, 22.478], [3.849, 5.108, 13.369], [7.883, 6.011, 16.288], [5.382, 9.123, 15.174], [3.931, 8.416, 14.417], [2.749, 6.445, 16.516], [9.767, 2.635, 14.651], [7.099, 0.596, 13.2], [7.62, 1.905, 14.168], [7.803, 7.366, 12.296], [7.9, 7.135, 18.204], [1.684, 1.467, 14.544], [4.388, -0.045, 15.897]]}, "run_times": ["melt and quench of 2 cells with the learned potential PET-MAD, 64 runs (155 atoms): 2,180 to 5,433 s each on 4 vCPUs (AMD EPYC, Intel Xeon).", "r²SCAN relaxation, 128 runs (155 atoms): 104 to 811 s each on 16 vCPUs (AMD EPYC, Intel Xeon).", "HSE06 single point, 4 runs (155 atoms): 494 to 588 s each on 16 vCPUs (AMD EPYC)."]}